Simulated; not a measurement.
{"formula": "CaMg3Zn4", "space_group": "Pmma", "property": "orbital make-up of the electronic states", "method": {"name": "r²SCAN, with Löwdin's projections of the states", "program": "our DFT code", "known_error": "In our tests on 61 crystals, our DFT code and VASP agreed within 0.05 eV on a centre and 1 point on a share nine times in ten, but another choice of orbitals often changes a share by 10 to 60% of itself, and typically moves a centre by 0.1 eV, or by 0.3 for an early metal's d and 0.7 for a metal's p."}, "notes": ["Our DFT code projects the states on free atoms' orbitals, made orthogonal by Löwdin's method, and our own script averages over energy, so counts and shares are approximate.", "A shell's centre is the mean energy of the middle 80% of its filled states, over all its element's atoms, and its marks are the means around their 10% and 90% points. Its count includes its share of the bonds, so a formally empty shell has one too.", "In our tests against measurement (in arXiv:1505.05245 and arXiv:2007.11150), r²SCAN put the d states of Zn and Cd 1.6 to 3.2 eV too high.", "Energies are from the Fermi level, and states are counted down to −17 eV. A shell may have gaps between its marks, so its centre is a mean and needn't be a level. Weight in a distant band can pull a mark far out, and the centre too.", "Densities of states are of both spins, and are converged to about 5%, except beside narrow peaks and in dips. Those at the Fermi level are averaged over about 0.1 eV, so beside a steep edge they take in its tail.", "The empty d shell of Ca is projected on for the shares, and not for the counts.", "The d shell of Ca is wide enough to take in part of the neighbours' states, so its weight at the Fermi level can be too high."], "caution": "Some of these results are doubtful; see the notes after them.", "structure": {"cell": {"a": 9.289, "b": 6.658, "c": 5.037}, "sites": [["Ca", "2a", 0, 0, 0], ["Mg", "2b", 0, 0.5, 0], ["Mg", "2e", 0.25, 0, 0.4684], ["Mg", "2f", 0.25, 0.5, 0.3521], ["Zn", "4h", 0, 0.2864, 0.5], ["Zn", "4k", 0.25, 0.2944, 0.8488]], "relaxed_in": "r²SCAN", "starting_structure": "a calculated one from the Alexandria database"}, "values": {"filled_shells": {"Zn 3d": {"electrons_per_atom": 10.0, "centre_eV": -7.49, "lower_mark_eV": -7.7, "upper_mark_eV": -7.2}}, "states_at_the_fermi_level_per_eV_per_atom": 0.41, "mean_states_per_eV_per_atom_in_ranges_from_the_fermi_level": {"−1.5 to 0 eV": 0.37, "−0.3 to 0 eV": 0.4, "0 to 0.3 eV": 0.4, "0 to 1.5 eV": 0.37}, "shares_at_the_fermi_level_percent": {"Ca 3d": 24, "Zn 3d": 1, "the rest": 76}, "states_at_the_fermi_level_per_eV_per_atom_of_its_element": {"Ca 3d": 0.78, "Zn 3d": 0.006}}, "ground_state": {"method": "r²SCAN", "program": "our DFT code", "energy_above_hull_meV_per_atom": 89, "magnetic_order": "none"}, "notes_on_the_results": {"notes": ["Within 1.5 eV of the Fermi level the density of states, per eV and atom and averaged over about 0.1 eV, is highest (0.45) at +1.45 eV. Within 1.5 eV of the Fermi level it is lowest (0.29) at −1.35 eV.", "The rest of the states lies in shells that aren't named, such as most elements' outer s, or in no orbital, as between the atoms. At the Fermi level it is so large that the named shells are a poor description. Most metals' empty p shells aren't projected on, so their neighbours' counts and shares take in part of that weight."]}, "run_times": {"this_property": ["Our DFT code, r²SCAN single point with density of states, 2 runs (16 atoms, 168 k-points, 910-point k-mesh for the density of states): 40 to 73 s each on 16 vCPUs (Intel Xeon).", "Of these, the runs added for the analysis of the shells (methods run: r²SCAN) used 11 vCPU-minutes.", "Of these, the runs added for the analysis of the Fermi level (methods run: r²SCAN) used 19 vCPU-minutes.", "A calculation may also rest on runs that weren't added for it."]}}